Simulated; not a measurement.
{"formula": "NaPb2NpO6", "space_group": "P2_1/c", "property": "relaxed structure and formation energy", "method": {"name": "r²SCAN", "program": "dft", "known_error": "On compounds of Pa to Cm in our tests, with or without rVV10, it missed over 50 measured formation enthalpies by 0.07 to 0.08 eV per atom and 147 volumes by 2.2% on average."}, "notes": ["A learned potential took the relaxation's first steps, and DFT finished it. No distortion of lower symmetry was looked for, except any that an order of spins or orbitals brings, so the crystal may be unstable against one.", "The values with spin–orbit coupling rest on a further run, with no atom moved. All the others leave it out. With Pa to Cm we haven't tested the coupling's effect on the formation energy against measurement, and it can differ much between functionals and between programs.", "The hull is built from a list of measured and predicted phases of these elements, in the same method. Most of those were relaxed by a learned potential and then loosely by DFT, which in a few left the potential's cell as it was.", "In our tests the cohesive energies of Th to Cm missed by up to 1 eV per atom.", "Without spin–orbit coupling, which lowers free atoms of Tl, Pb, Bi and Po, the cohesive energy is too high.", "A label such as O1 counts that element's sites, in the structure's order.", "The formation energy is relative to bcc Na, fcc Pb, α-Np and O₂ molecules.", "Our list of phases has no other structure of this formula, so none was compared.", "Neptunium has no stable isotope, so this crystal is radioactive.", "Where empty 5f levels set the gap, that in r²SCAN can be far narrower than a hybrid functional's, and we haven't tested it against measurement.", "With spin–orbit coupling a gap in r²SCAN is usually too narrow, so it needn't be nearer the real one than the gap without."], "values": {"formation_energy_eV_per_atom": -2.035, "energy_above_hull_meV_per_atom": 63, "cohesive_energy_eV_per_atom": 4.85, "band_gap_eV": 1.01, "gap_is_direct": false, "least_direct_gap_eV": 1.05, "density_g_per_cm3": 8.17, "volume_Å3_per_atom": 15.66, "magnetic_order": "none", "formation_energy_with_spin_orbit_eV_per_atom": -2.01, "band_gap_with_spin_orbit_eV": 0.82, "least_direct_gap_with_spin_orbit_eV": 0.82, "dimensions_of_bonding": 3, "is_polar": false, "nearest_neighbours_Å": {"Np–O": 1.91, "Pb–O": 2.34, "Na–O": 2.39}, "neighbours": {"Na": "6 O (2 at 2.39, 2 at 2.41 and 2 at 2.51 Å) [NaO₆ octahedron, angles 80 to 100°]", "Pb": "6 O at 2.34 to 2.95 Å [1 more O at 3.10 Å]", "Np": "6 O (2 at 1.91, 2 at 2.02 and 2 at 2.15 Å) [NpO₆ octahedron, uneven bonds, angles 86 to 94°]", "O1": "1 Np at 2.02 Å, 1 Na at 2.39 Å and 2 Pb at 2.47 and 2.65 Å", "O2": "1 Np at 1.91 Å, 1 Na at 2.51 Å and 2 Pb at 2.83 and 2.95 Å", "O3": "1 Np at 2.15 Å, 2 Pb at 2.34 and 2.43 Å and 1 Na at 2.41 Å"}, "shortest_distances_of_other_pairs_Å": {"Na–Pb": 3.38, "Pb–Np": 3.45}, "lowest_mixture_of_other_formulas": [{"formula": "Pb3O4", "space_group": "P4_2/mbc", "share_of_atoms": 0.35, "formation_energy_eV_per_atom": -1.166, "structure_is_from": "the Materials Project"}, {"formula": "Na2NpO4", "space_group": "Pbam", "share_of_atoms": 0.35, "formation_energy_eV_per_atom": -2.678, "structure_is_by_analogy": true}, {"formula": "PbNpO4", "space_group": "Pbcm", "share_of_atoms": 0.3, "formation_energy_eV_per_atom": -2.509, "structure_is_by_analogy": true}], "energy_above_that_mixture_meV_per_atom": 63}, "structure": {"cell": {"a": 5.829, "b": 6.143, "c": 10.459, "beta": 123.25}, "sites": [["Na", "2a", 0, 0, 0], ["Pb", "4e", 0.2516, 0.0594, 0.731], ["Np", "2d", 0.5, 0, 0.5], ["O", "4e", 0.1817, 0.1598, 0.4828], ["O", "4e", 0.2946, 0.7361, 0.4502], ["O", "4e", 0.3621, 0.0548, 0.2648]], "relaxed_in": "r²SCAN", "before_relaxation": {"source": "a calculated one from the Alexandria database", "space_group": "P2_1/c", "cell": {"a": 5.931, "b": 6.301, "c": 10.456, "beta": 123.89}, "sites": [["Na", "2a", 0, 0, 0], ["Pb", "4e", 0.2416, 0.0541, 0.7283], ["Np", "2d", 0.5, 0, 0.5], ["O", "4e", 0.1762, 0.1591, 0.477], ["O", "4e", 0.2827, 0.7406, 0.4368], ["O", "4e", 0.3716, 0.0606, 0.2697]]}}, "notes_on_the_results": {"notes": ["Through its 6 O, Na shares faces with 2 Pb, and corners with 6 Pb and 6 Np. Through its 6 O, Pb shares a face with 1 Na, edges with 1 Pb and 2 Np, and corners with 3 Na, 4 Pb (Pb–O–Pb 100 to 118°) and 2 Np. Through its 6 O, Np shares edges with 4 Pb, and corners with 6 Na and 4 Pb.", "No moments survive from a start with parallel spins.", "The band gap is indirect, from the zone-boundary point k = (0.5, 0.5, −0.5) to Γ. The least direct gap lies at the zone-boundary point k = (0.5, 0.5, −0.5). Here k is in the reciprocal axes of the conventional cell.", "Spin–orbit coupling changes the gap by at most a third, and on average narrows the direct gaps by under a third of the least one, so the bands are taken not to be inverted by it."]}, "run_times": {"relaxation_and_ground_state": ["The learned potential PET-OMat, first guess at the structure, which DFT may not use (20 atoms): 10 s on 4 vCPUs (AMD EPYC).", "r²SCAN single point, 2 runs (20 atoms): 24 s (24 k-points) and 2.4 min (36 k-points, spin-polarised) on 4 vCPUs (Intel Xeon).", "r²SCAN single point, 2 runs (20 atoms): 18 s (126 k-points) and 59 s (36 k-points, spin-polarised) on 16 vCPUs (AMD EPYC).", "r²SCAN relaxation (20 atoms, 36 k-points, 16 steps): 63 s on 16 vCPUs (AMD EPYC).", "r²SCAN single point with band energies, 3 runs (20 atoms, 36 k-points): from 7 s (bands at 23 k-points) to 14 s (bands at 92 k-points) on 16 vCPUs (AMD EPYC), summing to 34 s.", "r²SCAN single point with band energies (20 atoms, 36 k-points, bands at 7 k-points): 54 s on 4 vCPUs (Intel Xeon).", "r²SCAN+SOC single point with band energies, 2 runs (20 atoms, 24 k-points): 39 s (bands at 14 k-points) and 11 min (with a search for the band edges over many further k-points) on 16 vCPUs (AMD EPYC).", "Together these used 4.0 vCPU-hours."]}}